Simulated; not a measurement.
{"formula": "C4H12AgNS5", "space_group": "Cc", "property": "piezoelectric response", "method": {"name": "r²SCAN+rVV10, from the Berry phases and stresses of strained cells, the Born charges and the vibrations at Γ, at 0 K, with the response to a field in r²SCAN", "program": "dft", "known_error": "In our tests of r²SCAN on three crystals like wurtzite, d₃₃ was 2 to 20% from the measured one, and a soft crystal's coefficients, or those whose electrons' and atoms' parts largely cancel, can be much further off."}, "notes": ["The H nuclei's zero-point motion is left out, and can change the response greatly where a hydrogen bond is short or a group of atoms turns easily.", "The coefficients are the independent ones of one domain, in Voigt's notation, with x along a and y in the plane of a and b. e is for a held strain, and d for a free crystal. Both change sign in the inverted crystal.", "The remaining notes are on the crystal's structure and ground state.", "r²SCAN+rVV10 puts Cu's and Ag's filled d levels too high, so such a compound's gap is typically 0.6 to 1.1 eV too narrow, and can close."], "caution": "Some of these results are doubtful; see the notes after them.", "values": {"largest_longitudinal_e_C_per_m2": null, "largest_longitudinal_d_pC_per_N": null, "largest_shear_d_pC_per_N": null, "size_of_hydrostatic_d_pC_per_N": null, "largest_longitudinal_g_mV_m_per_N": null, "largest_thickness_coupling_k2_percent": null, "largest_shear_thickness_coupling_k2_percent": null, "largest_clamped_film_e31f_C_per_m2": null, "largest_harvesting_figure_GPa": null, "e_C_per_m2": null, "d_pC_per_N": null}, "structure": {"cell": {"a": 10.742, "b": 18.007, "c": 7.054, "beta": 124.45}, "sites": [["Ag", "4a", -0.0143, 0.0195, -0.0062], ["C", "4a", 0.0168, 0.3137, 0.0342], ["C", "4a", 0.0463, 0.3159, 0.7156], ["C", "4a", 0.0718, 0.4304, 0.9204], ["C", "4a", 0.2645, 0.3338, 0.1085], ["N", "4a", 0.0997, 0.3487, 0.9444], ["H", "4a", 0.0375, 0.2541, 0.0479], ["H", "4a", 0.06, 0.3373, 0.203], ["H", "4a", 0.0665, 0.2563, 0.738], ["H", "4a", 0.1166, 0.4531, 0.0905], ["H", "4a", 0.1107, 0.3413, 0.6565], ["H", "4a", 0.1319, 0.4542, 0.8517], ["H", "4a", 0.2807, 0.2739, 0.1137], ["H", "4a", 0.3005, 0.355, 0.2769], ["H", "4a", 0.3253, 0.3616, 0.0474], ["H", "4a", 0.3971, 0.174, 0.4148], ["H", "4a", 0.4264, 0.172, 0.0975], ["H", "4a", 0.4505, 0.0603, 0.3049], ["S", "4a", 0.1546, 0.1195, 0.9929], ["S", "4a", 0.178, 0.1482, 0.5345], ["S", "4a", 0.2043, 0.0729, 0.7775], ["S", "4a", 0.3445, 0.4311, 0.6547], ["S", "4a", 0.4501, 0.3314, 0.8072]], "relaxed_in": "r²SCAN+rVV10", "starting_structure": "a calculated one from the Materials Project"}, "ground_state": {"method": "r²SCAN+rVV10", "program": "dft", "energy_above_hull_meV_per_atom": 89, "magnetic_order": "none"}, "notes_on_the_results": {"notes": ["The numbers that follow are only as calculated, and are too unsure to count as results. A small error in the forces would change the coefficients e by more than a quarter, through several vibrations together.", "Piezoelectric stress coefficients, with x along a and y in the plane of a and b: e₁₁ = 0.02, e₁₂ = 0.05, e₁₃ = −0.03, e₁₅ = 0.02, e₂₄ = 0.05, e₂₆ = 0.04, e₃₁ = 0.00, e₃₂ = 0.07, e₃₃ = −0.11 and e₃₅ = 0.06 C/m².", "Elastic constants, with the atoms free and no field: C₁₁ = 20.2, C₁₂ = 7.7, C₁₃ = 10.3, C₂₂ = 18.0, C₂₃ = 10.7, C₃₃ = 16.0, C₄₄ = 5.9, C₅₅ = 6.5, C₆₆ = 3.7, C₁₅ = 0.1, C₂₅ = 0.5, C₃₅ = 1.1 and C₄₆ = 1.9 GPa.", "The longitudinal e is largest in size along (x, y, z) = (−0.22, 0.00, 0.98), at −0.12 C/m². Of that, −0.10 comes from the electrons with the atoms held, and −0.02 from the atoms' shifts.", "The coupling k² of a plate's longitudinal thickness vibration is too unsure to count as a result, since a strain or a vibration is so soft that a small error in its stiffness would change it by more than a quarter. A shear thickness vibration's k² is too unsure to count as a result, since a small error in the forces would change it by more than a quarter.", "In a film that its substrate holds in the plane, the transverse coefficient e₃₁,f, which is the charge on its faces for a stretch in the plane, is up to 0.16 C/m² in size, with the film's normal along (x, y, z) = (0.28, 0.00, 0.96). With that normal, e₃₁,f is +0.16 C/m² for a stretch along (x, y, z) = (0.00, 1.00, 0.00), against +0.03 for one across that. Of the +0.16, +0.08 comes from the electrons with the atoms held, and +0.08 from the atoms' shifts, to which the vibration at 103 cm⁻¹ (45% S, 35% C and 11% H, by kinetic energy) gives +0.05. The harvesting figure e₃₁,f²/ε is up to 0.54 GPa, with the normal along (x, y, z) = (0.32, 0.00, 0.95), where e₃₁,f is 0.15 C/m² in size and the film's relative permittivity is 5.0.", "The strain coefficients d are too unsure to count one by one, since together they would change by more than a quarter with C₁₁, C₂₂, … C₆₆ each 1 GPa stiffer and the vibrations stiffer by their likely error. Most of that change comes from the vibrations, the lowest of which is at 26 cm⁻¹. So stiffened, the largest longitudinal d would be 9.8 pC/N, a plate's largest voltage coefficient g would be 215 mV m/N and the largest shear coefficient would be 16.0 pC/N. The hydrostatic coefficient, which is the polarisation that an equal pressure on all sides gives, is less sensitive, and is 1.7 pC/N in size.", "Those oversensitive figures came out as follows: the longitudinal k² 1.9%, the shear k² 6.4%, the largest longitudinal d 19.6 pC/N, a plate's largest g 391.9 mV m/N and the largest shear coefficient 31.5 pC/N.", "The lowest vibration at Γ, at 26 cm⁻¹, is too near zero to tell whether the crystal would distort."]}, "run_times": {"this_property": ["r²SCAN+rVV10 finite-difference Γ-point phonons with their ground state (46 atoms, 36 k-points): 43 min on 16 vCPUs (Intel Xeon).", "r²SCAN DFPT permittivity and Born charges with their ground state (46 atoms, 36 k-points, further k-points of its own for the field's response): 1.9 min on 16 vCPUs (Intel Xeon).", "r²SCAN+rVV10 single point with Berry-phase polarisation, 9 runs (46 atoms, 5×5×5 k-mesh): 29 to 75 s each on 16 vCPUs (Intel Xeon), summing to 7.5 min.", "Together these used 14 vCPU-hours."]}}